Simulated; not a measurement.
{"formula": "La4Cu4O4Se3S", "space_group": "P4mm", "property": "electronic permittivity and Born charges", "method": {"name": "HSE06 perturbation theory, with the ions held, on the structure from r²SCAN", "program": "dft", "known_error": "In our tests of HSE06 on 19 crystals without moments, the electronic permittivity was typically 2% from the measured one, and at worst 35% too low."}, "notes": ["The indices and the reflectance, at normal incidence, hold well below the gap and above the vibrations, and the polarisability is by Clausius and Mossotti's relation. A single permittivity is a mean over directions, and the single index and the reflectance follow from the mean electronic permittivity. The principal indices are listed lowest first, and the birefringence is their spread.", "Tensors have x along a and y in the plane of a and b, and a Born tensor is that of the atom at its site's listed position, with a row for each direction of the field. An element's sites are numbered in the structure's order.", "The structure's stability wasn't tested in HSE06.", "The remaining notes are on the crystal's structure and ground state.", "r²SCAN puts Cu's and Ag's filled d levels too high, so such a compound's gap is typically 0.6 to 1.1 eV too narrow, and can close."], "values": {"electronic_permittivity": 6.34, "refractive_index": 2.52, "principal_refractive_indices": [2.399, 2.575, 2.575], "birefringence": 0.177, "reflectance_below_the_gap": 0.186, "electronic_polarisability_Å3_per_formula_unit": 43.6, "electronic_permittivity_tensor": [[6.63, 0, 0], [0, 6.63, 0], [0, 0, 5.75]], "born_charges_e": [{"site": "La1", "mean": 4.53, "tensor": [[4.48, 0, 0], [0, 4.48, 0], [0, 0, 4.63]]}, {"site": "La2", "mean": 4.57, "tensor": [[4.56, 0, 0], [0, 4.56, 0], [0, 0, 4.6]]}, {"site": "La3", "mean": 4.6, "tensor": [[4.62, 0, 0], [0, 4.45, 0], [0, 0, 4.74]]}, {"site": "Cu", "mean": 0.86, "tensor": [[1.05, 0, 0], [0, 1.05, 0], [0.01, 0.01, 0.48]]}, {"site": "O", "mean": -3.16, "tensor": [[-3.06, 0, 0.02], [0, -3.06, 0.02], [0.03, 0.03, -3.37]]}, {"site": "Se1", "mean": -2.26, "tensor": [[-2.52, 0, 0], [0, -2.52, 0], [0, 0, -1.74]]}, {"site": "Se2", "mean": -2.26, "tensor": [[-2.46, 0, 0], [0, -2.53, 0], [0, 0, -1.78]]}, {"site": "S", "mean": -2.3, "tensor": [[-2.53, 0, 0], [0, -2.53, 0], [0, 0, -1.84]]}]}, "structure": {"cell": {"a": 5.717, "c": 8.737}, "sites": [["La", "1a", 0, 0, 0.0003], ["La", "1b", 0.5, 0.5, 0.0017], ["La", "2c", 0.5, 0, 0.2855], ["Cu", "4d", 0.2642, 0.2642, 0.634], ["O", "4d", 0.2501, 0.2501, 0.1433], ["Se", "1a", 0, 0, 0.4802], ["Se", "2c", 0.5, 0, 0.806], ["S", "1b", 0.5, 0.5, 0.4736]], "relaxed_in": "r²SCAN", "starting_structure": "a calculated one from the Materials Project"}, "ground_state": {"method": "r²SCAN", "program": "dft", "energy_above_hull_meV_per_atom": 0, "magnetic_order": "none"}, "run_times": {"this_property": ["HSE06 single point (16 atoms, 18 k-points): 24 s on 16 vCPUs (Intel Xeon).", "HSE06 DFPT permittivity and Born charges with their ground state (16 atoms, 18 k-points, further k-points of its own for the field's response): 4.7 min on 16 vCPUs (Intel Xeon).", "Together these used 82 vCPU-minutes."]}}